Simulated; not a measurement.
{"formula": "ScInCrF6", "space_group": "C2", "property": "magnetocrystalline anisotropy and orbital moments", "method": {"name": "r²SCAN with spin–orbit coupling, in the projected form, by second variation", "program": "dft", "known_error": "Our tests hardly cover such a crystal, and so don't give its error. r²SCAN has no unique form for spins that can tilt. On 60 random magnets with small cells, in the DFT code but with older PAW data and coarser k-meshes, the spin–orbit part in its multicollinear form, which we trust less, differed from the projected form's by a median of 21%, and had the other sign for 6. In the projected form, second variation came within 10% of self-consistent runs for 56 of the 58 of those that had both."}, "notes": ["These values belong to the calculated collinear order, which may well not be the real one, and another order would have others.", "The anisotropy field is 2K/M, the magnetic hardness is √(K/μ₀M²), and the bound on the energy product is for a coercivity as large as that field.", "None of the insulators with first-row d³ or high-spin d⁵ ions that we set against measurement had a measured anisotropy over 0.3 meV per magnetic atom. Where the calculated one was larger, PBE and r²SCAN have differed by as much as a factor of two or three.", "The anisotropy is for 0 K, and includes the dipolar energy. We haven't tested the orbital moments against measurements.", "The remaining notes are on the crystal's structure and ground state.", "In our tests on five chlorides and bromides, the gap in r²SCAN with a U was up to 1.5 eV too narrow. We have tested no fluoride, whose gap may be several eV too narrow.", "r²SCAN+U can choose the wrong magnetic order, or give one to a crystal that really has none."], "caution": "Some of these results are doubtful; see the notes after them.", "structure": {"cell": {"a": 5.813, "b": 9.477, "c": 5.778, "beta": 91.19}, "sites": [["Sc", "2a", 0, 0, 0], ["In", "2b", 0, 0.6815, 0.5], ["Cr", "2a", 0, 0.3354, 0], ["F", "4c", 0.1276, 0.1732, 0.1802], ["F", "4c", 0.1447, 0.8662, 0.2223], ["F", "4c", 0.1945, 0.4795, 0.1631]], "relaxed_in": "r²SCAN+U (U = 1 eV on Cr)", "starting_structure": "a calculated one from the Alexandria database"}, "values": {"anisotropy_constant_MJ_per_m3": 0.43, "anisotropy_energy_meV_per_magnetic_atom": 0.43, "easy_axis": "[1 0 −0.93]", "direction_is_clear_of_the_known_error": null, "anisotropy_field_T": 3.7, "magnetic_hardness_parameter": 2.51, "bound_on_the_energy_product_kJ_per_m3": 17, "spin_magnetisation_T": 0.29, "orbital_moments_μB": {"spins along [1 0 −0.93]": {"Cr": -0.034}, "spins along [0.92 0 1]": {"Cr": -0.01}}}, "ground_state": {"method": "r²SCAN+U", "program": "dft", "energy_above_hull_meV_per_atom": 119, "magnetic_order": "ferromagnetic", "kind_of_order_is_decided_in_this_method": false}, "notes_on_the_results": {"notes": ["These values may be far off, even in sign, since it is an insulator whose Cr has 4 of one spin's d orbitals, and none of the other's, over 80% full.", "Spin–orbit coupling is added to the collinear state by second variation. In r²SCAN the spin moments within atomic spheres are Cr 3.11 μB. This calculation leaves out the U, so its moments and gap differ from the ground state's. Without spin–orbit coupling, and on a rough k-mesh, the gap is about 1.9 eV.", "The easiest direction comes out as [1 0 −0.93]. Spins along [0.92 0 1] cost 0.43 meV per magnetic atom more, and along b, the hardest, 0.43. The barrier between the first two is K = 0.43 MJ/m³.", "In meV per magnetic atom, the energy along [0.92 0 1] less that along [1 0 −0.93] is made of +0.43 from spin–orbit coupling in second variation and +0.00 from the dipolar fields between the atoms (without a sample's shape). Half the change in each element's spin–orbit energy is Sc +0.00, In +0.00, Cr +0.44, F −0.01. That splits what two elements cause together equally between them, and would add up to the first part if second order were exact.", "Orbital moments are means over a site's atoms, projected on orthogonalised (Löwdin) atomic orbitals, in second variation, and positive where parallel to the atom's spin.", "The dipolar part is summed over the spin density of the run without spin–orbit coupling. It leaves out each atom's field on itself, taking an atom to be all the points that lie nearest to it. With touching spheres as the atoms, it would be +0.03 meV per magnetic atom, in place of +0.00.", "In its projected form, r²SCAN sees the spin density only along the direction that is being tested, so a tilt of the spins away from that direction has no exchange field.", "The finest k-mesh has 504 points, with a smearing of 0.05 eV. The directions are compared by their free energies at that smearing. The PAW data and the cutoff, of 627 eV, are the defaults of the DFT code.", "The remaining notes are on the crystal's structure and ground state.", "The magnetic order is undecided, since the lowest states are too close to rank with confidence."]}, "run_times": {"this_property": ["r²SCAN single point (9 atoms, 63 k-points, spin-polarised): 30 s on 4 vCPUs (Intel Xeon).", "NumPy and SciPy, dipolar sum over the spin density: 11 s on 4 vCPUs (Intel Xeon).", "r²SCAN single point with force-theorem magnetic anisotropy, continued from the converged state (9 atoms, 63 k-points, 504-point k-mesh for the non-self-consistent bands, spin-polarised): 4.7 min on 4 vCPUs (Intel Xeon).", "Together these used 21 vCPU-minutes."]}}